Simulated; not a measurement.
{"formula": "Rb3Np3SnS8", "space_group": "R-3m", "property": "a calculation that gave no result", "of": {"calculation": "a Mössbauer calculation", "settings": {"element": "Np"}}, "method": {"name": "a Mössbauer calculation, for the crystal as relaxed in r²SCAN+rVV10", "program": "dft"}, "notes": ["The remaining notes are on the crystal's structure and ground state.", "A partly filled 5f shell has several states in r²SCAN, and a calculation can end in one that is up to 0.1 eV per atom above the lowest, with another gap and another ranking of the magnetic orders.", "The ground state's moments on neptunium are the spins alone, without the orbital moments that spin–orbit coupling brings. The real moments on neptunium, and their order, may be quite different, or they may vanish.", "r²SCAN puts the filled 5f levels of neptunium too high and the empty ones too low, so the real gap may be much wider than r²SCAN's.", "r²SCAN+rVV10 can choose the wrong magnetic order, or give one to a crystal that really has none."], "caution": "The crystal's structure or ground state is in some doubt; see the notes after the results.", "structure": {"cell": {"a": 8.18, "c": 22.932}, "sites": [["Rb", "9d", 0.5, 0, 0.5], ["Np", "9e", 0.5, 0, 0], ["Sn", "3a", 0, 0, 0], ["S", "6c", 0, 0, 0.2681], ["S", "18h", 0.1701, 0.8299, 0.6045]], "relaxed_in": "r²SCAN+rVV10", "starting_structure": "a calculated one from the Alexandria database"}, "ground_state": {"method": "r²SCAN+rVV10", "program": "dft", "energy_above_hull_meV_per_atom": 39, "magnetic_order": "antiferromagnetic", "kind_of_order_is_decided_in_this_method": false}, "notes_on_the_results": {"notes": ["It was stopped before it finished.", "The remaining notes are on the crystal's structure and ground state.", "In its magnetic order, a distortion shifts atoms by up to 0.03 Å, which is averaged out in the structure that is given."]}, "run_times": {"this_calculation": ["r²SCAN+rVV10 single point with electric field gradients, with its SCF unconverged, 2 runs (60 atoms, 64 k-points, spin-polarised, 800 eV cutoff): 1.7 to 3.5 h each on 32 vCPUs (Intel Xeon).", "r²SCAN+rVV10 single point with electric field gradients, out of memory (60 atoms, 64 k-points, spin-polarised, 800 eV cutoff): 3 s on 32 vCPUs (Intel Xeon).", "Together these used 167 vCPU-hours."]}}